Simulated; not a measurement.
{"material": "MoSe₂ on HfNCl", "family": "stacked monolayers of unlike semiconductors", "design": {"first": "HfNCl", "second": "MoSe2"}, "what": "The band offsets of one monolayer on another. The barrier for an electron is the second sheet's conduction edge less the first's, and for a hole the first's valence edge less the second's. Where a sheet's two faces are of different elements, the one named last faces the other sheet. A polar sheet's free structure may be given either way up. No sheet's stability was tested. Structures are Cartesian, in Å.", "method": "Each free sheet is relaxed in r²SCAN+rVV10 within its structure type, after a rough relaxation in PBEsol. Its band edges against the vacuum are HSE06's, with r²SCAN's shift by spin–orbit coupling. A slightly strained common cell, relaxed in r²SCAN+rVV10, adds the dipole that joining makes. It stands for a twisted or incommensurate stack, on which the spacing and binding depend. The sheets' mixing of states and screening of each other are left out, as are excitons, and an alloy is one ordered cell. All is in VASP, without spin polarisation.", "check_against_measurements": {"summary": "No barrier for electrons was scored against a measurement in this family. Five between dichalcogenides of Mo, W or Pt were missed by 0.07 eV on average (Baranowski 2017, Li 2021, Catanzaro 2023, Zhao 2024, Zhang 2025). The one that was found for another sheet, from MoS₂ into BN, is converted from two measurements for holes that disagree (Xing 2020, Huberich 2026), and the calculation is 1.3 eV under their mean. The barrier for holes failed its check, mostly through doubtful measurements that it missed by up to 2.8 eV, as from WSe₂ into SnS₂ (Zribi 2019). It was 0.4 to 0.5 eV too small into BN from three dichalcogenides (Ulstrup 2019, Sushko 2020, Magorrian 2022), and 0.4 too large from MoSe₂ into PbI₂ (Xiao 2020). From WS₂ into GaS it is 0.97 eV, against 0.58 for stoichiometric GaS and 0.92 for a sulphur-poor film (Lu 2021). The least change below is a guess from those misses. No binding energy was checked.", "properties": {"barrier for electrons": {"bar": "unchecked", "least_change_taken_as_resolved": "0.6 eV"}}, "failed": {"barrier for holes": "an error in a change of 1.12 eV, against a bar of 0.35 and 1.07 for predicting no change, mostly through three doubtful measurements among nine"}}, "caution": "Some of these results are doubtful; see the notes after them.", "first": {"name": "HfNCl", "formula": "HfNCl", "structure_type": "like β-ZrNCl", "edges_against_the_facing_vacuum_eV": {"r2SCAN": {"valence": -6.909, "conduction": -4.247}, "HSE06": {"valence": -7.413, "conduction": -4.01}, "HSE06_with_spin_orbit_shift": {"valence": -7.421, "conduction": -4.048}}, "edges_in_this_cell's_zone": ["0.06 Å⁻¹ from Γ", "K"], "gap_eV": 3.373, "least_direct_gap_eV": 3.602, "vacuum_rise_from_far_to_facing_side_eV": -0.0, "before_relaxing": {"symbols": ["Cl", "Hf", "N", "N", "Hf", "Cl"], "cell": [[3.62, 0.0, 0.0], [-1.81, 3.135012, 0.0], [0.0, 0.0, 20.081532]], "positions": [[1.81, 1.045004, 7.0], [0.0, 0.0, 8.740766], [-0.0, 2.090008, 9.190766], [0.0, 0.0, 10.890766], [-0.0, 2.090008, 11.340766], [1.81, 1.045004, 13.081532]]}, "relaxed": {"symbols": ["Cl", "Hf", "N", "N", "Hf", "Cl"], "cell": [[3.563949, 0.0, 0.0], [-1.781974, 3.08647, 0.0], [0.0, 0.0, 20.210818]], "positions": [[1.781974, 1.028823, 7.0], [0.0, -0.0, 8.801975], [0.0, 2.057647, 9.250031], [0.0, -0.0, 10.960787], [0.0, 2.057647, 11.408844], [1.781974, 1.028823, 13.210818]]}}, "second": {"name": "MoSe2", "formula": "MoSe2", "structure_type": "trigonal prisms, like MoS₂", "edges_against_the_facing_vacuum_eV": {"r2SCAN": {"valence": -5.551, "conduction": -3.987}, "HSE06": {"valence": -5.744, "conduction": -3.84}, "HSE06_with_spin_orbit_shift": {"valence": -5.643, "conduction": -3.849}}, "edges_in_this_cell's_zone": ["K", "K"], "gap_eV": 1.795, "least_direct_gap_eV": 1.795, "vacuum_rise_from_far_to_facing_side_eV": 0.0, "before_relaxing": {"symbols": ["Se", "Mo", "Se"], "cell": [[3.3536, 0.0, 0.0], [-1.6768, 2.904303, 0.0], [0.0, 0.0, 17.349461]], "positions": [[-0.0, 1.936202, 7.0], [0.0, 0.0, 8.674731], [-0.0, 1.936202, 10.349461]]}, "relaxed": {"symbols": ["Se", "Mo", "Se"], "cell": [[3.307754, 0.0, 0.0], [-1.653877, 2.864599, 0.0], [0.0, 0.0, 17.318361]], "positions": [[-0.0, 1.909733, 7.0], [-0.0, 0.0, 8.65918], [-0.0, 1.909733, 10.318361]]}}, "alignment": "type II, with electrons in HfNCl and holes in MoSe₂, 1.49 eV apart", "barriers_from_first_into_second_eV": {"electron": 0.307, "hole": -1.885}, "stack": {"principal_strains": [[-0.0168, -0.0168], [0.0177, 0.0177]], "spacing_A": 3.437, "rigid_binding_meV_per_A2": 14.52, "rise_of_second_sheet_by_the_dipole_eV": 0.108, "before_relaxing": {"symbols": ["Cl", "Hf", "N", "N", "Hf", "Cl", "Cl", "Hf", "N", "N", "Hf", "Cl", "Cl", "Hf", "N", "N", "Hf", "Cl", "Cl", "Hf", "N", "N", "Hf", "Cl", "Cl", "Hf", "N", "N", "Hf", "Cl", "Cl", "Hf", "N", "N", "Hf", "Cl", "Cl", "Hf", "N", "N", "Hf", "Cl", "Cl", "Hf", "N", "N", "Hf", "Cl", "Cl", "Hf", "N", "N", "Hf", "Cl", "Cl", "Hf", "N", "N", "Hf", "Cl", "Cl", "Hf", "N", "N", "Hf", "Cl", "Cl", "Hf", "N", "N", "Hf", "Cl", "Se", "Mo", "Se", "Se", "Mo", "Se", "Se", "Mo", "Se", "Se", "Mo", "Se", "Se", "Mo", "Se", "Se", "Mo", "Se", "Se", "Mo", "Se", "Se", "Mo", "Se", "Se", "Mo", "Se", "Se", "Mo", "Se", "Se", "Mo", "Se", "Se", "Mo", "Se", "Se", "Mo", "Se"], "cell": [[12.137892, 0.0, 0.0], [-6.068947, 10.511723, 0.0], [0.0, 0.0, 26.805179]], "positions": [[-2.022983, 7.007816, 7.0], [-3.034474, 8.759769, 8.801975], [-1.011491, 8.75977, 9.250031], [-3.034474, 8.759769, 10.960787], [-1.011491, 8.75977, 11.408844], [-2.022983, 7.007816, 13.210818], [-2.022983, 3.503908, 7.0], [-3.034473, 5.255862, 8.801975], [-1.011491, 5.255862, 9.250031], [-3.034473, 5.255862, 10.960787], [-1.011491, 5.255862, 11.408844], [-2.022983, 3.503908, 13.210818], [1.01149, 5.255862, 7.0], [-1e-06, 7.007815, 8.801975], [2.022982, 7.007816, 9.250031], [-1e-06, 7.007815, 10.960787], [2.022982, 7.007816, 11.408844], [1.01149, 5.255862, 13.210818], [4.045963, 7.007816, 7.0], [3.034472, 8.759769, 8.801975], [5.057454, 8.75977, 9.250031], [3.034472, 8.759769, 10.960787], [5.057454, 8.75977, 11.408844], [4.045963, 7.007816, 13.210818], [1.01149, 1.751955, 7.0], [-0.0, 3.503908, 8.801975], [2.022982, 3.503908, 9.250031], [-0.0, 3.503908, 10.960787], [2.022982, 3.503908, 11.408844], [1.01149, 1.751955, 13.210818], [4.045963, 3.503908, 7.0], [3.034472, 5.255862, 8.801975], [5.057455, 5.255862, 9.250031], [3.034472, 5.255862, 10.960787], [5.057455, 5.255862, 11.408844], [4.045963, 3.503908, 13.210818], [7.080436, 5.255862, 7.0], [6.068945, 7.007815, 8.801975], [-4.045964, 7.007816, 9.250031], [6.068945, 7.007815, 10.960787], [-4.045964, 7.007816, 11.408844], [7.080436, 5.255862, 13.210818], [-5.057456, 8.75977, 7.0], [0.0, 0.0, 8.801975], [2.022982, 0.0, 9.250031], [0.0, 0.0, 10.960787], [2.022982, 0.0, 11.408844], [-5.057456, 8.75977, 13.210818], [4.045964, 1e-06, 7.0], [3.034473, 1.751954, 8.801975], [5.057455, 1.751954, 9.250031], [3.034473, 1.751954, 10.960787], [5.057455, 1.751954, 11.408844], [4.045964, 1e-06, 13.210818], [7.080436, 1.751955, 7.0], [6.068946, 3.503908, 8.801975], [8.091928, 3.503908, 9.250031], [6.068946, 3.503908, 10.960787], [8.091928, 3.503908, 11.408844], [7.080436, 1.751955, 13.210818], [1.01149, 8.75977, 7.0], [6.068946, -0.0, 8.801975], [8.091928, 0.0, 9.250031], [6.068946, -0.0, 10.960787], [8.091928, 0.0, 11.408844], [1.01149, 8.75977, 13.210818], [10.114909, 1e-06, 7.0], [9.103419, 1.751954, 8.801975], [-1.011491, 1.751954, 9.250031], [9.103419, 1.751954, 10.960787], [-1.011491, 1.751954, 11.408844], [10.114909, 1e-06, 13.210818], [8.713155, 1.248125, 19.805179], [10.113682, 2.595782, 18.145999], [8.713155, 1.248125, 16.486818], [6.378945, 3.673907, 19.805179], [7.779471, 5.021565, 18.145999], [6.378945, 3.673907, 16.486818], [5.445262, 0.439531, 19.805179], [6.845788, 1.787188, 18.145999], [5.445262, 0.439531, 16.486818], [4.044735, 6.09969, 19.805179], [5.445261, 7.447347, 18.145999], [4.044735, 6.09969, 16.486818], [3.111051, 2.865313, 19.805179], [4.511578, 4.21297, 18.145999], [3.111051, 2.865313, 16.486818], [-3.891579, 10.14266, 19.805179], [3.577894, 0.978594, 18.145999], [-3.891579, 10.14266, 16.486818], [1.710525, 8.525472, 19.805179], [3.111051, 9.873129, 18.145999], [1.710525, 8.525472, 16.486818], [0.776841, 5.291096, 19.805179], [2.177367, 6.638753, 18.145999], [0.776841, 5.291096, 16.486818], [-0.156842, 2.056719, 19.805179], [1.243684, 3.404376, 18.145999], [-0.156842, 2.056719, 16.486818], [4.978419, 9.334066, 19.805179], [0.31, 0.17, 18.145999], [4.978419, 9.334066, 16.486818], [-1.557369, 7.716878, 19.805179], [-0.156843, 9.064535, 18.145999], [-1.557369, 7.716878, 16.486818], [9.646839, 4.482502, 19.805179], [-1.090526, 5.830159, 18.145999], [9.646839, 4.482502, 16.486818], [7.312629, 6.908284, 19.805179], [-3.424737, 8.255941, 18.145999], [7.312629, 6.908284, 16.486818]]}, "relaxed": {"symbols": ["Cl", "Hf", "N", "N", "Hf", "Cl", "Cl", "Hf", "N", "N", "Hf", "Cl", "Cl", "Hf", "N", "N", "Hf", "Cl", "Cl", "Hf", "N", "N", "Hf", "Cl", "Cl", "Hf", "N", "N", "Hf", "Cl", "Cl", "Hf", "N", "N", "Hf", "Cl", "Cl", "Hf", "N", "N", "Hf", "Cl", "Cl", "Hf", "N", "N", "Hf", "Cl", "Cl", "Hf", "N", "N", "Hf", "Cl", "Cl", "Hf", "N", "N", "Hf", "Cl", "Cl", "Hf", "N", "N", "Hf", "Cl", "Cl", "Hf", "N", "N", "Hf", "Cl", "Se", "Mo", "Se", "Se", "Mo", "Se", "Se", "Mo", "Se", "Se", "Mo", "Se", "Se", "Mo", "Se", "Se", "Mo", "Se", "Se", "Mo", "Se", "Se", "Mo", "Se", "Se", "Mo", "Se", "Se", "Mo", "Se", "Se", "Mo", "Se", "Se", "Mo", "Se", "Se", "Mo", "Se"], "cell": [[12.137892, 0.0, 0.0], [-6.068947, 10.511723, 0.0], [0.0, 0.0, 27.012781]], "positions": [[-2.023137, 7.007447, 7.000206], [-3.034993, 8.759877, 8.818948], [-1.011626, 8.760111, 9.29053], [-3.03515, 8.759743, 11.005958], [-1.011891, 8.760354, 11.475383], [-2.026269, 7.001247, 13.289219], [10.114713, 3.504349, 7.000125], [-3.035109, 5.255609, 8.818795], [-1.011654, 5.255606, 9.290358], [-3.035416, 5.254543, 11.005788], [-1.01195, 5.255345, 11.473943], [10.119189, 3.496194, 13.294047], [1.011877, 5.255901, 7.000238], [-0.000376, 7.00796, 8.81826], [2.022977, 7.007928, 9.290269], [-0.000775, 7.008038, 11.003916], [2.023135, 7.008278, 11.473262], [1.014911, 5.255793, 13.280389], [4.045659, 7.007406, 7.000193], [3.03477, 8.760386, 8.818596], [5.05741, 8.759722, 9.290855], [3.034278, 8.76126, 11.004974], [5.057504, 8.760066, 11.477544], [4.045852, 7.016665, 13.290581], [1.011221, 1.751643, 7.000195], [-4.5e-05, 3.503323, 8.818469], [2.023129, 3.503938, 9.290464], [0.000193, 3.502811, 11.00465], [2.023646, 3.503787, 11.474847], [1.018172, 1.751491, 13.295934], [4.045649, 3.504333, 7.000094], [3.035057, 5.255756, 8.818586], [5.057925, 5.255753, 9.290571], [3.035964, 5.256082, 11.004949], [5.058269, 5.255799, 11.47663], [4.052149, 3.508824, 13.294811], [7.080871, 5.255886, 7.000063], [6.069087, 7.008014, 8.818896], [-4.045868, 7.007621, 9.290776], [6.069244, 7.007917, 11.005917], [-4.046123, 7.007426, 11.47737], [7.081062, 5.255023, 13.299236], [-5.057688, 8.760141, 7.00021], [0.000127, -7.2e-05, 8.819473], [2.022998, 0.000159, 9.290931], [8.3e-05, 8.3e-05, 11.007378], [2.023081, 0.000122, 11.478206], [-5.057676, 8.758766, 13.300496], [4.046377, 0.0, 7.000131], [3.034677, 1.75153, 8.818763], [5.057554, 1.75232, 9.290664], [3.035605, 1.751898, 11.005617], [5.057811, 1.752412, 11.477779], [4.041751, -0.000677, 13.298328], [7.08019, 1.751566, 7.0], [6.06914, 3.50379, 8.818522], [8.091813, 3.503602, 9.290645], [6.069654, 3.503778, 11.005155], [8.091689, 3.503528, 11.477801], [7.078517, 1.753391, 13.300865], [1.011256, 8.760073, 7.000178], [6.068784, 0.000491, 8.818757], [8.091553, 0.000201, 9.290604], [6.068335, 0.001317, 11.00583], [8.091468, 0.000737, 11.476863], [1.002887, 8.760918, 13.287266], [10.115298, -3.4e-05, 7.00015], [9.103298, 1.751953, 8.818609], [-1.011845, 1.751767, 9.290739], [9.102773, 1.751967, 11.005358], [-1.011844, 1.751739, 11.477174], [10.11194, 0.001618, 13.298519], [8.713466, 1.248878, 20.008832], [10.111842, 2.597279, 18.369899], [8.714193, 1.249371, 16.726458], [6.379835, 3.673411, 20.009241], [7.777668, 5.022694, 18.369088], [6.378508, 3.672266, 16.726318], [5.444788, 0.441061, 20.009376], [6.846783, 1.7875, 18.368333], [5.44856, 0.440471, 16.727857], [4.0481, 6.097281, 20.010388], [5.446285, 7.446277, 18.368647], [4.045509, 6.091681, 16.734181], [3.111254, 2.862991, 20.010012], [4.511567, 4.208609, 18.370353], [3.106067, 2.861588, 16.731437], [-3.892583, 10.142756, 20.008047], [3.57798, 0.97724, 18.368373], [-3.891952, 10.144223, 16.725387], [1.711813, 8.526956, 20.010407], [3.114068, 9.874569, 18.369751], [1.716298, 8.523732, 16.736347], [0.775459, 5.289257, 20.012781], [2.179333, 6.636836, 18.374427], [0.77333, 5.290586, 16.742317], [-0.158346, 2.055564, 20.010273], [1.24196, 3.401882, 18.372984], [-0.161951, 2.05877, 16.730414], [4.980563, 9.334307, 20.009181], [0.309708, 0.169993, 18.367762], [4.980295, 9.331205, 16.727137], [-1.558833, 7.719196, 20.011121], [-0.154851, 9.066732, 18.371908], [-1.553404, 7.722186, 16.735246], [-2.49288, 4.482458, 20.010295], [-1.092818, 5.832357, 18.374459], [-2.493776, 4.488124, 16.731822], [7.312374, 6.909232, 20.008942], [-3.425541, 8.25746, 18.368791], [7.313432, 6.909228, 16.72681]]}}, "notes_on_the_results": {"warnings": ["One barrier is too near zero for this method to settle the type of alignment."]}, "run_times": ["r²SCAN+rVV10 relaxation of a free sheet in VASP, on 9×9 k-points (6 atoms): 499 s on 16 vCPUs (AMD EPYC).", "r²SCAN and HSE06 bands of a free sheet in VASP, on 18×18 k-points, 2 runs (3 to 6 atoms): 258 to 1,221 s each on 16 vCPUs (AMD EPYC, Intel Xeon).", "r²SCAN bands of a free sheet with spin–orbit coupling in VASP, on 36×36 k-points, 2 runs (3 to 6 atoms): 380 to 449 s each on 16 vCPUs (AMD EPYC, Intel Xeon).", "r²SCAN+rVV10 relaxation of a free sheet in VASP, on 10×10 k-points (3 atoms): 293 s on 16 vCPUs (Intel Xeon).", "r²SCAN+rVV10 search for the stack's spacing in VASP, on 2×2 k-points (111 atoms): 1,872 s on 60 vCPUs (Intel Xeon).", "r²SCAN+rVV10 relaxation of the stack in VASP, on 2×2 k-points (111 atoms): 2,668 s on 60 vCPUs (Intel Xeon).", "r²SCAN+rVV10 energy and dipole of the stack in VASP, on 2×2 k-points (111 atoms): 1,344 s on 60 vCPUs (Intel Xeon).", "r²SCAN+rVV10 energy and dipole of the stack's lower sheet in VASP, on 2×2 k-points (72 atoms): 1,453 s on 60 vCPUs (Intel Xeon).", "r²SCAN+rVV10 energy and dipole of the stack's upper sheet in VASP, on 2×2 k-points (39 atoms): 452 s on 60 vCPUs (Intel Xeon)."]}